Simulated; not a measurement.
{"formula": "Y2Cl3", "space_group": "C2/m", "property": "Seebeck coefficient against doping and temperature", "of": {"carriers": "holes"}, "method": {"name": "Boltzmann equation at a constant relaxation time, on HSE06's bands with spin–orbit coupling, as our own script fitted them to its levels and r²SCAN's", "program": "The DFT code and BoltzTraP2 26.3.1", "known_error": "In our tests on 16 doped crystals with gaps under 1 eV in r²SCAN, it missed 66 measured coefficients by 20 μV/K in the median, and nine in ten by under 70."}, "notes": ["BoltzTraP2 interpolated the bands from 191 k-points that symmetry leaves distinct, and misses further points near the edges by about 1 meV.", "Each mass is that of one parabolic band with as many holes and the same conductivity or Seebeck coefficient. Those are of the holes alone, and count the undoped crystal's own among them.", "The values without an axis are for grains of all orientations side by side. In so low a symmetry the axes are the conductivity's principal ones, which are found anew at each doping and temperature.", "While one sign of carrier conducts, the coefficient depends on how the relaxation time changes with energy, and not on its length. The second set of values has scattering in proportion to the density of states, which in doped crystals missed measurements by more, nearly always falling short, and sometimes had the wrong sign.", "The highest power factor is sought among the dopings of 10¹⁷ to 10²¹ per cm³ that give the coefficient the carriers' own sign, and leave the Fermi level within 0.5 eV of the gap.", "Doping only moves the Fermi level in the static crystal's bands, which is crude at 10²¹ per cm³. Phonon drag and polarons are left out, and whether the crystal can be so doped or so heated isn't calculated."], "caution": "Some of these results are doubtful; see the notes after them.", "values": {"net_doping_per_cm3": [1e+18, 1e+19, 1e+20, 1e+21], "seebeck_coefficient_microvolt_per_K": {"300 K": [737, 539, 341, 146], "600 K": [781, 582, 384, 182], "900 K": [102, 579, 398, 194]}, "seebeck_coefficient_with_scattering_by_density_of_states_microvolt_per_K": {"300 K": [694, 496, 305, 161], "600 K": [810, 612, 415, 225], "900 K": [43, 609, 432, 231]}, "seebeck_coefficient_by_axis_microvolt_per_K": {"best conducting": {"300 K": [750, 552, 355, 152], "600 K": [806, 608, 409, 209], "900 K": [-8, 596, 421, 217]}, "second": {"300 K": [756, 558, 358, 167], "600 K": [776, 578, 379, 172], "900 K": [439, 580, 385, 178]}, "third": {"300 K": [688, 490, 292, 91], "600 K": [719, 520, 321, 110], "900 K": [-58, 500, 332, 122]}}, "conductivity_over_relaxation_time_1e18_per_ohm_m_s": {"300 K": [0.0044, 0.044, 0.43, 3.8], "600 K": [0.0035, 0.035, 0.34, 3.2], "900 K": [0.0063, 0.031, 0.3, 2.9]}, "conductivity_over_relaxation_time_by_axis_1e18_per_ohm_m_s": {"best conducting": {"300 K": [0.0051, 0.051, 0.5, 4.6], "600 K": [0.0047, 0.047, 0.47, 4.7], "900 K": [0.011, 0.047, 0.47, 4.6]}, "second": {"300 K": [0.0048, 0.048, 0.48, 4.6], "600 K": [0.004, 0.04, 0.4, 3.7], "900 K": [0.005, 0.034, 0.33, 3.1]}, "third": {"300 K": [0.0033, 0.032, 0.31, 2.2], "600 K": [0.0016, 0.016, 0.16, 1.2], "900 K": [0.003, 0.011, 0.1, 0.83]}}, "undoped_seebeck_coefficient_microvolt_per_K": {"600 K": -662, "900 K": -451}, "undoped_seebeck_coefficient_with_scattering_by_density_of_states_microvolt_per_K": {"600 K": -827, "900 K": -467}, "undoped_seebeck_coefficient_by_axis_microvolt_per_K": {"best conducting": {"600 K": -784, "900 K": -536}, "second": {"600 K": -780, "900 K": -518}, "third": {"600 K": 135, "900 K": 133}}, "undoped_conductivity_over_relaxation_time_1e18_per_ohm_m_s": {"600 K": 9.9e-05, "900 K": 0.0074}, "undoped_conductivity_over_relaxation_time_by_axis_1e18_per_ohm_m_s": {"best conducting": {"600 K": 0.00017, "900 K": 0.014}, "second": {"600 K": 8.5e-05, "900 K": 0.0053}, "third": {"600 K": 3.9e-05, "900 K": 0.0027}}, "undoped_carriers_of_each_sign_per_cm3": {"600 K": 6000000000000000.0, "900 K": 5.5e+17}, "fermi_level_below_the_valence_band_top_eV": {"300 K": [-0.16, -0.1, -0.04, 0.03], "600 K": [-0.37, -0.25, -0.13, 0.0], "900 K": [-0.58, -0.41, -0.23, -0.04]}, "conductivity_mass_in_electron_masses": {"300 K": [6.4, 6.4, 6.5, 7.4], "600 K": [8.1, 8.2, 8.2, 8.8], "900 K": [9.3, 9.3, 9.4, 9.9]}, "seebeck_mass_in_electron_masses": {"300 K": [6.6, 6.6, 6.6, 5.9], "600 K": [4.6, 4.6, 4.6, 4.1], "900 K": [3.4, 3.4, 3.4, 3.0]}, "highest_power_factor_over_relaxation_time_1e10_W_per_m_K2_s": {"300 K": 8.7, "600 K": 11, "900 K": 11}, "doping_at_that_power_factor_per_cm3": {"300 K": 6e+20, "600 K": 9e+20, "900 K": 1e+21}, "seebeck_coefficient_at_that_power_factor_microvolt_per_K": {"300 K": 185, "600 K": 192, "900 K": 198}, "gap_of_these_bands_eV": 1.22}, "structure": {"cell": {"a": 15.031, "b": 3.829, "c": 10.038, "beta": 117.7}, "sites": [["Y", "4i", 0.0894, 0, 0.4481], ["Y", "4i", 0.3629, 0, 0.2067], ["Cl", "4i", 0.1581, 0, 0.0111], ["Cl", "4i", 0.2701, 0, 0.3824], ["Cl", "4i", 0.4508, 0, 0.7684]], "relaxed_in": "r²SCAN+rVV10", "starting_structure": "a calculated one from the Materials Project"}, "ground_state": {"method": "r²SCAN+rVV10", "program": "dft", "energy_above_hull_meV_per_atom": 0, "magnetic_order": "none"}, "notes_on_the_results": {"notes": ["The holes are so heavy that they may hop rather than move in bands, which the calculation assumes.", "The bands are r²SCAN's, corrected by a fit to HSE06's own levels at 42 k-points. Near the edges the fit misses a point that is left out of it by about 6 meV, on average.", "The bands have a gap of 1.22 eV, against a gap of 0.86 eV in r²SCAN with spin–orbit coupling.", "Within 0.3 eV of their top, the valence bands have maxima at the zone-boundary point k = (1, 0, −0.5) (one valley). Here k is in the reciprocal axes of the conventional cell. Valleys with a barrier of under 15 meV between them count as one.", "The undoped crystal's own electrons and holes change the coefficient by 10 μV/K or more up to 10¹⁹ per cm³ at 900 K, and the second set's often at heavier doping and lower temperature too. Those values hang on the gap, and on giving electrons and holes the same relaxation time.", "The undoped values hang on the gap, and the coefficient above all on the assumption that electrons and holes have the same relaxation time. At 600 K they hold only for a perfect crystal, since a real one's defects can outnumber so few carriers. At 600 K the coefficient can be tens of μV/K off, since the sums count no state over 18 kT from the Fermi level. At 300 K the gap is too wide for the sums to give them.", "The remaining notes are on the crystal's structure and ground state.", "At its size, the gap in r²SCAN+rVV10 is typically 20 to 40% too narrow, by our tests, and can be under half the real one."]}, "run_times": {"this_property": ["r²SCAN single point, 2 runs (10 atoms): 9 s (48 k-points) and 18 s (200 k-points) on 4 vCPUs (AMD EPYC).", "r²SCAN single point with band energies (10 atoms, 96 k-points, bands at 142 k-points): 11 s on 16 vCPUs (AMD EPYC).", "r²SCAN single point with band energies, 2 runs (10 atoms, 96 k-points): 15 s (bands at 15 k-points) and 20 s (bands at 49 k-points) on 4 vCPUs (AMD EPYC).", "r²SCAN+SOC single point with band energies, 4 runs (10 atoms, 81 k-points): from 12 s (bands at 11 k-points) to 30 s (bands at 137 k-points) on 16 vCPUs, summing to 82 s.", "Gaussian-process model of a hybrid's correction to the bands, 3 runs: 1 to 2 s each on 4 vCPUs (AMD EPYC), summing to 4 s.", "HSE06+SOC single point with band energies, 2 runs (10 atoms, 24 k-points, light settings): 80 s (bands at 18 k-points) and 81 s (bands at 13 k-points) on 16 vCPUs (AMD EPYC).", "BoltzTraP2, band interpolation and Boltzmann transport (10 atoms, 8 bands, 191 irreducible k-points): 2 s on 4 vCPUs (AMD EPYC).", "BoltzTraP2, band interpolation and search for valleys (10 atoms, 8 bands, 191 irreducible k-points): 2 s on 4 vCPUs (AMD EPYC).", "Together these used 72 vCPU-minutes."]}}